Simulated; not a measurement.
{"formula": "HgCdS2", "space_group": "Pna2_1", "property": "point defect", "of": {"defect": "S on Cd's site"}, "method": {"name": "r²SCAN+rVV10 supercell at one k-point, searched from several starting structures in PBEsol, corrected for its size, and set against HSE06's band edges", "program": "VASP 6.6.1, with our DFT code for the band edges and the permittivity, and pydefect 0.10.1 for the correction"}, "notes": ["Charges from +4 to 0 were calculated, in a supercell of 48 atoms whose images lie 9.9 Å apart. There, at one mean-value k-point, away from Γ, VASP relaxed 19 defect structures with PBEsol, and then, with r²SCAN+rVV10, the best at each charge that the defect held. A relaxation stops, often at its first step in the second functional, once it is predicted to gain under 4 meV more in the first or 8 meV in the second, and that gain is counted. One that runs out of steps may have up to 50 meV left. The size correction (after Kumagai and Oba) uses a static permittivity of 12.5 to 13.8 by axis.", "Only the nearest neighbours are listed, so longer bonds may be left out.", "The remaining notes are on the crystal's structure and ground state.", "Without spin–orbit coupling, a narrow gap in r²SCAN+rVV10 of a compound of Sb, Te, Hg or Tl can be too wide as well as too narrow."], "caution": "Some of these results are doubtful; see the notes after them.", "structure": {"cell": {"a": 7.2, "b": 8.304, "c": 6.777}, "sites": [["Hg", "4a", 0.0834, 0.1245, 0], ["Cd", "4a", 0.0838, 0.6245, 0.0002], ["S", "4a", 0.0821, 0.6237, 0.6261], ["S", "4a", 0.0844, 0.1269, 0.6224]], "relaxed_in": "r²SCAN+rVV10", "starting_structure": "a calculated one from the Alexandria database"}, "values": {"host_band_gap_eV": 1.32, "stable_charges": [2, 1, 0], "further_charges_may_be_stable": true, "transition_levels": [{"charges": "+2/+1", "above_valence_band_eV": 0.36, "below_conduction_band_eV": 0.97}, {"charges": "+1/0", "above_valence_band_eV": 0.67, "below_conduction_band_eV": 0.66}], "formation_energy_with_fermi_level_at_valence_band_top_eV": {"+3": 0.86, "+2": 0.68, "+1": 1.04, "0": 1.71}, "formation_energy_with_fermi_level_in_mid_gap_eV": 1.7, "growth_for_these_energies": {"favours_the_defect": "most", "chemical_potentials_from_elements_at_0_K_eV": {"S": 0.0, "Cd": -1.57}, "in_equilibrium_with": ["the phases into which the crystal would decompose, in its place", "elemental S", "solid CdS from the Materials Project"]}, "opposite_growth": {"chemical_potentials_from_elements_at_0_K_eV": {"S": -0.48, "Cd": -1.09}, "in_equilibrium_with": ["the phases into which the crystal would decompose, in its place", "elemental Hg", "solid CdS from the Materials Project", "solid HgS from the Materials Project"], "adds_to_formation_energy_eV": 0.97}, "unpaired_electrons": {"+2": 0, "+1": 1, "0": 0}, "capture_of_a_carrier": {"charge_before": 0, "captures": "hole", "zero_phonon_line_eV": 0.67, "relaxation_energy_eV": 0.35, "mean_phonon_energy_meV": 21, "huang_rhys_factor": 17.2, "classical_barrier_to_nonradiative_capture_eV": 0.07, "emission_peak_if_radiative_eV": null, "emission_width_at_300_K_eV": null}}, "ground_state": {"method": "r²SCAN+rVV10", "program": "our DFT code", "energy_above_hull_meV_per_atom": 25, "magnetic_order": "none"}, "notes_on_the_results": {"notes": ["Aligned by the mean electrostatic potential, HSE06's valence-band top lies 0.35 eV below r²SCAN+rVV10's, and its conduction-band bottom 0.29 eV above r²SCAN+rVV10's, whose gap is 0.69 eV with the supercell's settings. These values leave out spin–orbit coupling, which narrows the ground state's gap by 0.03 eV. Unless it is said below, a deep level stays put while those edges move, so its depth changes by that edge's shift.", "At a charge of +2, it has 3 S at 1.99 to 2.72 Å, where Cd had 4 S at 2.53 Å (of which 1 S is now 2.74 Å away), and lies 0.4 Å off the site. At a charge of +1, with one unpaired electron and 40% of the atoms' spin on one S, it has 2 S at 2.01 to 2.06 Å, where Cd had 4 S at 2.53 Å (of which 2 S are now 2.94 Å away), and lies 0.7 Å off the site. At a charge of 0, it has 2 S at 2.04 to 2.10 Å, where Cd had 4 S at 2.53 Å (of which 2 S are now 2.98 to 3.17 Å away), and lies 0.9 Å off the site.", "These energies put the crystal 25 meV per atom above its competing phases of other formulas, which is within the functional's error, so it is taken as level with them, which narrows the chemical potentials' range or fixes them.", "At a charge of 0 the defect can capture a hole from the valence-band top, which frees 0.67 eV. The atoms then move, by 6.3 amu^½ Å in mass-weighted distance, and give 0.35 eV to phonons, so the emission peaks at 0.32 eV. Of that relaxation, 0.11 eV is the correction for the cell's size, mostly for the ions' polarisation beyond it. The motion and its forces are only those within the cell. By the forces that set off that motion, the phonons' mean energy is 21 meV, and so the Huang–Rhys factor is 17. That makes the band 0.20 eV wide at half its height in the cold, and 0.33 eV at 300 K. The two states' parabolas cross 0.07 eV up, which is the classical barrier to capture without light. Any error in HSE06's gap passes into these energies. Stiff modes rule the phonons' mean energy, so the Huang–Rhys factor is a lower bound. By these energies so much of what the capture frees goes to phonons that it would hardly give light, so its peak and width are only for information. In our tests in GaN, this method's emission peaks were 0.15 to 0.9 eV too low.", "No run was made at a negative charge, since the search stops where PBEsol shows no level of the defect's own for more electrons, so such a state isn't ruled out.", "These numbers aren't settled, and are only for information. With the Fermi level at the valence-band top, the formation energy came out at 2.05 eV at a charge of +4."], "on_the_method": {"known_error": "This sort of defect wasn't checked systematically, but donors' levels deeper than 0.1 eV were 0.4 eV from measured ones on average, and anion vacancies' 0.6 eV; formation energies were 0.5 eV off for Schottky and Frenkel pairs, nearly all in halides, and a like calculation of neutral oxygen vacancies was 0.8 eV off."}}, "run_times": {"this_property": ["Our DFT code, r²SCAN single point, 2 runs (16 atoms): 27 s (36 k-points) and 38 s (96 k-points) on 4 vCPUs (AMD EPYC).", "Our DFT code, r²SCAN single point with band energies (16 atoms, 72 k-points, bands at 93 k-points): 34 s on 16 vCPUs (AMD EPYC).", "Our DFT code, r²SCAN single point with band energies (16 atoms, 72 k-points, bands at 4 k-points): 43 s on 4 vCPUs (AMD EPYC).", "Our DFT code, HSE06 single point (16 atoms, 54 k-points): 2.0 min on 32 vCPUs (AMD EPYC).", "Our DFT code, r²SCAN single point with band energies (16 atoms, 54 k-points, bands at 4 k-points): 18 s on 4 vCPUs (AMD EPYC).", "Our DFT code, r²SCAN DFPT Γ-point phonons, permittivity and Born charges with their ground state (16 atoms, 96 k-points, further k-points of its own for the field's response): 5.4 min on 16 vCPUs (AMD EPYC).", "pydefect, finite-size charge corrections, 20 runs: 2 to 3 s each on 4 vCPUs (AMD EPYC), summing to 51 s.", "Its runs, timed or not, include those on the perfect crystal, and any on an element, but not those behind its hull of competing phases."]}}